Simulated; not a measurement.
{"formula": "AgCu3O2", "space_group": "R-3m", "property": "point defect", "of": {"defect": "Cu vacancy"}, "method": {"name": "r²SCAN supercell at one k-point, searched from several starting structures in PBEsol, corrected for its size, and set against HSE06's band edges", "program": "VASP 6.6.1, with our DFT code for the band edges and the permittivity, and pydefect 0.10.1 for the correction"}, "notes": ["Charges from +1 to −1 were calculated, in a supercell of 54 atoms whose images lie 9.8 Å apart. There, at one mean-value k-point, away from Γ, VASP relaxed six defect structures with PBEsol, and then, with r²SCAN, the best at each charge that the defect held. A relaxation stops, often at its first step in the second functional, once it is predicted to gain under 4 meV more in the first or 8 meV in the second, and that gain is counted. One that runs out of steps may have up to 50 meV left. The size correction (after Kumagai and Oba) uses a static permittivity of 7.6 to 10.5 by axis.", "The remaining notes are on the crystal's structure and ground state.", "r²SCAN binds monovalent Cu in oxides too weakly against divalent Cu and the metal, by about 0.1 eV for each Cu atom in our test against measurement. So it makes Cu₂O unstable against CuO and Cu, though the real one is stable.", "r²SCAN puts Cu's and Ag's filled d levels too high, so such a compound's gap is typically 0.8 to 1.5 eV too narrow, and can close."], "caution": "Some of these results are doubtful; see the notes after them.", "values": {"host_band_gap_eV": 1.95, "stable_charges": [0, -1], "transition_levels": [{"charges": "0/-1", "above_valence_band_eV": 0.12, "below_conduction_band_eV": 1.83, "kind": "shallow acceptor"}], "formation_energy_with_fermi_level_at_valence_band_top_eV": {"0": 1.81, "-1": 1.93}, "formation_energy_with_fermi_level_in_mid_gap_eV": 0.95, "growth_for_these_energies": {"favours_the_defect": "most", "chemical_potentials_from_elements_at_0_K_eV": {"Cu": 0.0}, "in_equilibrium_with": ["the phases into which the crystal would decompose, in its place", "elemental Cu"]}}, "structure": {"cell": {"a": 5.671, "c": 9.123}, "sites": [["Ag", "3a", 0, 0, 0], ["Cu", "9e", 0.5, 0, 0], ["O", "6c", 0, 0, 0.2457]], "relaxed_in": "r²SCAN", "starting_structure": "a calculated one from the Open Quantum Materials Database"}, "ground_state": {"method": "r²SCAN", "program": "our DFT code", "energy_above_hull_meV_per_atom": 77, "magnetic_order": "none"}, "notes_on_the_results": {"notes": ["Aligned by the mean electrostatic potential, HSE06's valence-band top lies 0.75 eV below r²SCAN's, and its conduction-band bottom 0.30 eV above r²SCAN's, whose gap is 0.91 eV with the supercell's settings. Unless it is said below, a deep level stays put while those edges move, so its depth changes by that edge's shift.", "The level (0/−1) is shallow: no deeper state of its hole was found by a search that began in PBEsol, and a hydrogen-like model with a calculated band mass of 0.79 free-electron masses binds it by roughly 0.12 eV.", "At a charge of −1, its 2 nearest O (at first 1.82 Å away) move about 0.1 Å inwards.", "These energies put the crystal 77 meV per atom above its competing phases of other formulas, so it is taken as level with them, which narrows the chemical potentials' range or fixes them.", "O₂ is taken as no richer than at 1000 K and 1 bar, and all else is at 0 K. With the Fermi level less than 0.02 eV below the conduction-band bottom its energy is below zero, so it would form until it had pushed the Fermi level back. No growth is in equilibrium with so unstable a crystal. Its own atoms' chemical potentials are on average 0.08 eV higher than those that are used, and one element's may be many times that, which would shift the formation energies, but not the levels.", "The remaining notes are on the crystal's structure and ground state.", "The crystal's relaxation moved far from the starting structure."], "on_the_method": {"known_error": "This sort of defect wasn't checked systematically, but donors' levels deeper than 0.1 eV were 0.4 eV from measured ones on average, and anion vacancies' 0.6 eV; formation energies were 0.5 eV off for Schottky and Frenkel pairs, nearly all in halides, and a like calculation of neutral oxygen vacancies was 0.8 eV off."}}, "run_times": {"this_property": ["Our DFT code, r²SCAN single point (6 atoms, 5×5×5 k-mesh): 5 s on 4 vCPUs (Intel Xeon).", "Our DFT code, HSE06 single point with band energies (6 atoms, 175 k-points, bands at 4 k-points): 43 s on 16 vCPUs (AMD EPYC).", "Our DFT code, r²SCAN single point with band energies (6 atoms, 200 k-points, bands at 4 k-points): 5 s on 4 vCPUs (Intel Xeon).", "Our DFT code, r²SCAN DFPT Γ-point phonons, permittivity and Born charges with their ground state (6 atoms, 7×7×7 k-mesh, further k-points of its own for the field's response): 22 s on 16 vCPUs (AMD EPYC).", "pydefect, finite-size charge corrections, 5 runs: 2 to 3 s each on 4 vCPUs (AMD EPYC), summing to 14 s.", "Its runs, timed or not, include those on the perfect crystal, and any on an element, but not those behind its hull of competing phases."]}}